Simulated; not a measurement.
{"material": "amorphous Sn₁₃Sb₈Te₇₉", "nominal_atomic_percent": {"Sb": 8.0, "Sn": 13.0, "Te": 79.0}, "how_its_cells_were_made": "A learned potential (a NEP) cooled 6 melts of about 100 atoms (starting temperature 1200 K) at 0.7 to 2.1 K/ps, under 0.3 GPa, and another, PET-MAD, annealed them. VASP, in r²SCAN+rVV10 without spin, then relaxed each glass's atoms and volume at 0 K. The melts were cooled under a load, which was chosen to bring six trial glasses near their measured densities. So fast a quench leaves more disorder than a real glass has, and the composition may really crystallise or unmix.", "cell": "Number 5 of 6. One cell's values scatter about the glass's.", "atoms_in_the_cell": {"Sb": 8, "Sn": 13, "Te": 79}, "structure": {"method": "A learned potential's quench, last relaxed in r²SCAN+rVV10 by our DFT code.", "cubic_cell_side_angstrom": 15.194, "positions_angstrom": {"Sb": [[3.39, 13.06, 2.05], [0.61, 4.42, 1.78], [0.42, 11.75, 7.33], [12.0, 2.7, 10.86], [5.5, 0.89, 5.59], [12.03, 13.52, 4.63], [1.91, 0.43, 7.52], [0.22, 8.7, 1.64]], "Sn": [[1.28, 5.43, 7.95], [4.38, 7.18, 1.63], [0.88, 0.62, 1.96], [9.41, 5.19, 13.27], [6.4, 2.53, 0.05], [2.95, 7.75, 11.07], [4.45, 6.18, 5.78], [6.28, 7.79, 9.22], [10.14, 0.97, 7.62], [9.26, 13.61, 14.93], [8.04, 8.84, 6.53], [12.93, 7.04, 10.55], [9.49, 9.59, 13.22]], "Te": [[3.15, 2.6, 6.08], [11.14, 14.49, 10.15], [12.76, 13.28, 12.87], [7.04, 14.72, 1.04], [0.05, 10.28, 4.97], [1.54, 14.06, 14.92], [1.82, 7.07, 3.34], [5.98, 12.21, 3.44], [3.01, 6.71, 14.05], [6.49, 3.21, 3.54], [7.96, 5.78, 2.8], [3.91, 4.14, 8.72], [10.85, 0.64, 14.06], [1.68, 3.85, 13.12], [4.29, 13.92, 7.15], [5.36, 9.9, 11.35], [3.82, 0.56, 2.75], [13.76, 5.97, 2.98], [1.04, 14.38, 10.64], [14.1, 2.3, 0.46], [9.24, 7.81, 10.82], [3.48, 13.3, 11.29], [10.97, 6.84, 0.18], [9.28, 13.68, 5.93], [15.1, 2.82, 8.53], [8.77, 11.85, 8.96], [6.83, 5.12, 7.17], [5.18, 12.79, 14.82], [11.71, 0.24, 2.57], [13.29, 4.47, 6.89], [13.99, 12.26, 15.19], [8.76, 0.12, 11.51], [9.21, 8.24, 1.84], [13.66, 9.04, 12.67], [12.38, 4.95, 12.65], [4.08, 4.54, 3.16], [6.35, 10.48, 0.88], [14.9, 13.44, 3.19], [3.45, 8.29, 8.05], [1.01, 10.26, 10.99], [11.96, 10.5, 0.75], [9.1, 2.93, 10.96], [11.58, 8.14, 4.33], [5.98, 2.1, 12.39], [1.87, 13.33, 5.02], [10.17, 12.18, 2.0], [12.41, 2.38, 4.2], [11.58, 4.68, 1.91], [2.68, 9.97, 1.05], [11.95, 10.94, 11.52], [6.03, 8.28, 4.26], [4.4, 10.47, 4.97], [10.2, 10.33, 5.23], [0.31, 2.62, 4.07], [9.42, 2.82, 15.14], [10.15, 9.33, 8.6], [9.11, 6.14, 5.92], [3.23, 11.01, 9.24], [3.85, 0.45, 13.49], [0.55, 5.96, 10.7], [5.12, 5.67, 10.93], [6.49, 11.21, 7.4], [3.14, 2.7, 0.05], [13.09, 0.15, 6.53], [13.87, 8.11, 6.06], [6.48, 8.65, 13.62], [2.43, 1.69, 10.04], [11.04, 4.01, 8.51], [8.31, 12.29, 12.66], [15.04, 1.65, 13.12], [13.03, 12.87, 7.95], [6.83, 14.46, 9.46], [9.49, 2.65, 5.12], [2.82, 11.31, 13.69], [14.64, 9.34, 8.77], [6.86, 5.55, 0.15], [7.01, 1.69, 8.05], [8.39, 0.34, 4.04], [0.32, 6.81, 14.67]]}}, "density": {"method": "The volume that VASP's r²SCAN+rVV10 gave after the learned potential's quench.", "known_error": "It was about 4% under the measured density in 32 chalcogenide glasses and films.", "g_per_cm3": 5.96}, "thermal_conductivity": {"method": "Calculated by the harmonic theory of Allen and Feldman, in r²SCAN+rVV10 without spin, by our plane-wave PAW DFT code. That relaxed the cell's atoms again at its volume, to 0.003 eV/Å, and found its force constants by perturbation theory, at 300 eV and Γ. They were interpolated to 4×4×4 wavevectors. The long-ranged forces of the Born charges are left out in this cell, where the filled and empty levels at that k-point, which may be a defect's, lie within 0.5 eV, and the levels there are smeared by 0.05 eV. A mode's diffusivity sums its couplings to the others by the heat flux, and we gave that sum's delta function a Gaussian's standard deviation of 0.26 meV, which is four spacings of the lower half of the modes. The modes have Bose–Einstein statistics, and the structure is frozen at every temperature. Anharmonicity, the long free paths of sound waves, any electrons' heat and a film's interfaces are left out.", "known_error": "It usually reads low, and it failed its check on changes. For about 35 chalcogenide glasses and films at room temperature, it gave a median of about 0.75 of the measured value, and 0.6 to 1.15 for eight in ten. Most bulk selenides read about 0.7, as did Ge₂Sb₂Te₅, the best-measured film, while one laboratory's films and two Te-rich glasses mostly read high. It followed the changes among bulk Ge–Ga–Se glasses, but among like tellurides it did worse than assuming none. Other temperatures are unchecked, and many such glasses soften or crystallise below 600 K.", "at_300_k_w_per_m_k": 0.164, "along_x_y_and_z_at_300_k_w_per_m_k": [0.154, 0.175, 0.164], "by_temperature_w_per_m_k": {"100 K": 0.155, "150 K": 0.161, "200 K": 0.163, "250 K": 0.164, "300 K": 0.164, "400 K": 0.165, "500 K": 0.165, "600 K": 0.165}}, "notes_on_the_results": {"remarks": ["2 of the 6 melts showed Bragg peaks at first, and ended amorphous only when cooled again, faster."]}, "run_times": ["r²SCAN+rVV10 relaxation, perturbation theory and Allen–Feldman sums in our DFT code (100 atoms): 3,103 s on 16 vCPUs (AMD EPYC)."]}